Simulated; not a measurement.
{"formula": "Au4GaSn5", "space_group": "Immm", "property": "Bader charges", "method": {"name": "r²SCAN, with Bader's analysis of the density", "program": "our DFT code", "known_error": "In our tests on over 100 crystals, our DFT code's and VASP's mean charges of an element differed by 0.01 e in the median, and by about 0.3 e at most, in perchlorates, where our DFT code's match a calculation with all the electrons."}, "notes": ["Sites are numbered by element in the order of the structure's list, and are given only where an element's atoms differ by 0.05 e or more.", "A Bader charge is not an oxidation state: in a salt it's usually smaller, and in an alloy it also counts how the atoms share the space.", "Our own script averages the atoms' charges, and gives any maximum of the density on a bond between two like atoms of a non-metal or metalloid to those atoms.", "Electrons between the atoms, as in an electride, count as an atom's unless the density has a maximum there.", "The values leave out spin–orbit coupling."], "values": {"mean_charges_e": {"Au": -0.93, "Ga": 0.58, "Sn": 0.63}, "charges_of_unlike_sites_e": {"Au1": -0.81, "Au2": -1.05}, "mean_basin_volumes_Å3": {"Au": 26.4, "Ga": 20.4, "Sn": 24.3}}, "structure": {"cell": {"a": 4.289, "b": 7.246, "c": 15.924}, "sites": [["Au", "4g", 0, 0.2146, 0], ["Au", "4i", 0, 0, 0.2943], ["Ga", "2b", 0, 0.5, 0.5], ["Sn", "2c", 0.5, 0.5, 0], ["Sn", "8l", 0, 0.2715, 0.1693]], "relaxed_in": "r²SCAN", "starting_structure": "a calculated one from the Alexandria database"}, "ground_state": {"method": "r²SCAN", "program": "our DFT code", "energy_above_hull_meV_per_atom": 73, "magnetic_order": "none"}, "run_times": {"this_property": ["Our DFT code, r²SCAN single point with Bader charges (10 atoms, 432 k-points): 34 s on 4 vCPUs (AMD EPYC)."]}}